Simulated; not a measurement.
{"formula": "Nb2O2(Se2O5)(SeO3)2", "space_group": "Pc", "property": "point defect", "of": {"defect": "interstitial Li"}, "method": {"name": "r²SCAN supercell at one k-point, searched from several starting structures in PBEsol, corrected for its size, and set against HSE06's band edges", "program": "VASP 6.6.1, with our DFT code for the band edges and the permittivity, and pydefect 0.10.1 for the correction"}, "notes": ["Charges from +1 to −1 were calculated, in a supercell of 76 atoms whose images lie 10.1 Å apart. There, at one mean-value k-point, away from Γ, VASP relaxed seven defect structures with PBEsol, and then, with r²SCAN, the best at each charge that the defect held. A relaxation stops, often at its first step in the second functional, once it is predicted to gain under 4 meV more in the first or 8 meV in the second, and that gain is counted. One that runs out of steps may have up to 50 meV left. The size correction (after Kumagai and Oba) uses a static permittivity of 12.0 to 19.3 by axis.", "Only its likeliest places were calculated, so a lower one may have been missed. Only the nearest neighbours are listed, so longer bonds may be left out. In such a compound of Nb, HSE06's gap may be too wide as well as too narrow, and the levels' depths err with it. The edges' error also passes into the formation energies of charged states, and of those with a shallow or localised carrier.", "The remaining notes are on the crystal's structure and ground state.", "The gap in r²SCAN is typically 20 to 30% too narrow, by our tests."], "caution": "Some of these results are doubtful; see the notes after them.", "structure": {"cell": {"a": 11.461, "b": 6.724, "c": 7.59, "beta": 108.95}, "sites": [["Nb", "2a", 0, 0.0043, 0], ["Nb", "2a", 0.3496, 0.4932, 0.8893], ["Se", "2a", 0.0126, 0.4442, 0.7393], ["Se", "2a", 0.336, 0.0567, 0.1524], ["Se", "2a", 0.6613, 0.4824, 0.4333], ["Se", "2a", 0.6739, 0.0709, 0.7794], ["O", "2a", 0.0034, 0.0781, 0.2282], ["O", "2a", 0.011, 0.2871, 0.5592], ["O", "2a", 0.168, 0.4784, 0.8323], ["O", "2a", 0.1828, 0.0144, 0.0538], ["O", "2a", 0.3327, 0.2156, 0.3279], ["O", "2a", 0.3552, 0.4212, 0.6647], ["O", "2a", 0.3595, 0.2133, 0.9899], ["O", "2a", 0.5305, 0.4727, 0.5034], ["O", "2a", 0.5879, 0.0995, 0.3288], ["O", "2a", 0.6775, 0.246, 0.964], ["O", "2a", 0.7669, 0.4157, 0.626], ["O", "2a", 0.8205, 0.0212, 0.3891], ["O", "2a", 0.9921, 0.287, 0.9028]], "relaxed_in": "r²SCAN", "starting_structure": "a calculated one from the Materials Project"}, "values": {"host_band_gap_eV": 3.71, "stable_charges": [1], "further_charges_may_be_stable": true, "transition_levels": [], "formation_energy_with_fermi_level_at_valence_band_top_eV": {"+1": -1.57}, "formation_energy_with_fermi_level_in_mid_gap_eV": 0.29, "growth_for_these_energies": {"favours_the_defect": "most", "chemical_potentials_from_elements_at_0_K_eV": {"Li": -3.44}, "in_equilibrium_with": ["elemental Se", "solid LiNb₃O₈ from the Materials Project", "solid Li₂SeO₃ (structure by analogy)"]}}, "ground_state": {"method": "r²SCAN", "program": "our DFT code", "energy_above_hull_meV_per_atom": 0, "magnetic_order": "none"}, "notes_on_the_results": {"notes": ["Aligned by the mean electrostatic potential, HSE06's valence-band top lies 0.57 eV below r²SCAN's, and its conduction-band bottom 0.34 eV above r²SCAN's, whose gap is 2.80 eV with the supercell's settings. Unless it is said below, a deep level stays put while those edges move, so its depth changes by that edge's shift.", "At a charge of +1, it has 5 O at 1.92 to 2.22 Å. At a charge of −1, it has 3 O at 1.91 to 2.11 Å, and one Se atom has moved 1.5 Å away from it.", "From its element at 0 K, whatever else that would form, it costs 3.44 eV less.", "The following capture's numbers are only for information, and aren't settled, since the energy of one of its two charges isn't. At a charge of 0 the defect can capture a hole from the valence-band top, which frees 3.06 eV. The atoms then move, by 2.1 amu^½ Å in mass-weighted distance, and give 0.82 eV to phonons, so the emission peaks at 2.24 eV. Of that relaxation, 0.30 eV is the correction for the cell's size, mostly for the ions' polarisation beyond it. The motion and its forces are only those within the cell. By the forces that set off that motion, the phonons' mean energy is 90 meV, and so the Huang–Rhys factor is 9.2. That makes the band 0.64 eV wide at half its height in the cold, and 0.66 eV at 300 K. The two states' parabolas cross 1.5 eV up, which is the classical barrier to capture without light. Any error in HSE06's gap passes into these energies. This capture is at the level (+1/0), 3.06 eV above the valence-band top and 0.65 eV below the conduction-band bottom. That isn't among the levels above, since the state at a charge of 0 misses being stable by 0.17 eV where it comes nearest. In that state the electron traps itself. 78% of its orbital is on one Nb. The Nb's 6 bonds to O, of 1.81 to 2.16 Å, lengthen by between 0.02 and 0.10 Å.", "At a charge of −1 the defect has more electrons than its kind usually holds. The extra electrons may be trapped on the host's atoms beside it, and no run shows whether they would be lower if trapped far away.", "A charge more negative than 0 would be unusual for this defect, and isn't counted. Whether a charge more negative than +1 is stable isn't known, since that turns on an energy that this method can't give.", "These numbers aren't settled, and are only for information. With the Fermi level at the valence-band top, the formation energy came out at 1.49 eV at a charge of 0 and 4.21 eV at −1. Counted from the valence-band top, the runs put the level (+1/−1) at 2.89 eV.", "O₂ is taken as no richer than at 1000 K and 1 bar, and all else is at 0 K. With the Fermi level less than 1.57 eV above the valence-band top its energy is below zero, so it would form until it had pushed the Fermi level back."], "on_the_method": {"known_error": "This sort of defect wasn't checked systematically, but donors' levels deeper than 0.1 eV were 0.4 eV from measured ones on average, and anion vacancies' 0.6 eV; formation energies were 0.5 eV off for Schottky and Frenkel pairs, nearly all in halides, and a like calculation of neutral oxygen vacancies was 0.8 eV off."}}, "run_times": {"this_property": ["Our DFT code, r²SCAN single point (38 atoms, 18 k-points): 18 s on 4 vCPUs (AMD EPYC).", "Our DFT code, HSE06 single point with band energies (38 atoms, 18 k-points, bands at 1 k-point): 8.9 min on 16 vCPUs (Intel Xeon).", "Our DFT code, r²SCAN single point with band energies (38 atoms, 36 k-points, bands at 4 k-points): 10 s on 16 vCPUs (AMD EPYC).", "Our DFT code, r²SCAN DFPT Γ-point phonons, permittivity and Born charges with their ground state (38 atoms, 24 k-points, further k-points of its own for the field's response): 11 s on one H100 GPU.", "pydefect, finite-size charge corrections, 14 runs: 2 to 3 s each on 4 vCPUs, summing to 33 s.", "Its runs, timed or not, include those on the perfect crystal, and any on an element, but not those behind its hull of competing phases."]}}